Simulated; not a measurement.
{"formula": "Ba8Rh2Ir", "space_group": "C2/m", "property": "relaxed structure and formation energy", "method": {"name": "r²SCAN+rVV10", "program": "our DFT code", "known_error": "On layered crystals in our tests, it missed measured formation enthalpies by 0.08 eV per atom and volumes by 1.9% on average. Its competing phases and elements may have used any of our builds. Put on one zero, their energies agreed within 0.13 meV per atom in nine of ten, but about one magnetic run in fifty ended in another state."}, "notes": ["A learned potential took the relaxation's first steps, and DFT finished it. No distortion of lower symmetry was looked for, except any that an order of spins or orbitals brings, so the crystal may be unstable against one.", "The values with spin–orbit coupling rest on a further run, with no atom moved and the spins started along c. All the others leave it out. In our tests on six compounds, our DFT code and VASP differed by 0.01 eV per atom on average in the coupling's effect on the formation energy.", "The hull is built from a list of measured and predicted phases of these elements, in the same method. Most of those were relaxed by a learned potential and then loosely by DFT, which in a few left the potential's cell as it was.", "In our tests the cohesive energies of 22 transition metals missed by 0.4 eV per atom on average, and a compound carries its elements' errors in proportion.", "The states at the Fermi level are averaged over about 0.1 eV.", "A label such as Ba1 counts that element's sites, in the structure's order.", "The formation energy is relative to bcc Ba, fcc Rh and fcc Ir.", "Our list of phases has no other structure of this formula, so none was compared."], "caution": "Some of these results are doubtful; see the notes after them.", "values": {"formation_energy_eV_per_atom": -0.149, "energy_above_hull_meV_per_atom": 54, "cohesive_energy_eV_per_atom": 3.52, "band_gap_eV": 0.0, "states_at_fermi_level_per_eV_per_atom": 0.68, "unenhanced_sommerfeld_coefficient_mJ_per_K2_per_mol_of_atoms": 1.59, "density_g_per_cm3": 5.16, "volume_Å3_per_atom": 43.78, "magnetic_order": "ferromagnetic", "kind_of_order_is_decided_in_this_method": false, "net_moment_μB_per_formula_unit": 0.25, "formation_energy_with_spin_orbit_eV_per_atom": -0.136, "band_gap_with_spin_orbit_eV": 0.0, "states_at_fermi_level_with_spin_orbit_per_eV_per_atom": 0.67, "dimensions_of_bonding": 2, "is_polar": false, "nearest_neighbours_Å": {"Ba–Rh": 2.74, "Ba–Ir": 2.93}, "neighbours": {"Ba1": "1 Ir at 2.93 Å and 1 Rh at 3.20 Å (Ir–Ba–Rh 86°)", "Ba2": "1 Rh at 2.74 Å", "Ba3": "1 Ir at 3.06 Å, 2 Rh at 3.12 and 3.31 Å and 3 Ba (1 at 3.87, 1 at 3.92 and 1 at 3.98 Å)", "Rh": "6 Ba (1 at 2.74 and 5 at 3.12 to 3.31 Å)", "Ir": "6 Ba (2 at 2.93 and 4 at 3.06 Å) [octahedron, angles 80 to 100°]"}, "lowest_mixture_of_other_formulas": [{"formula": "Ba3Rh", "space_group": "C2/m", "share_of_atoms": 0.416, "formation_energy_eV_per_atom": -0.191, "structure_is_by_analogy": true}, {"formula": "Ba4Rh", "space_group": "P3_121", "share_of_atoms": 0.39, "formation_energy_eV_per_atom": -0.175, "structure_is_by_analogy": true}, {"formula": "Ba8Ir7", "space_group": "P-6m2", "share_of_atoms": 0.195, "formation_energy_eV_per_atom": -0.282, "structure_is_from": "our own calculations"}], "energy_above_that_mixture_meV_per_atom": 54}, "structure": {"cell": {"a": 13.333, "b": 9.664, "c": 7.584, "beta": 99.77}, "sites": [["Ba", "4i", 0.1642, 0, 0.3104], ["Ba", "4i", 0.4216, 0, 0.7454], ["Ba", "8j", 0.1306, 0.2028, 0.8275], ["Rh", "4i", 0.3161, 0, 1.0253], ["Ir", "2a", 0, 0, 0]], "relaxed_in": "r²SCAN+rVV10", "before_relaxation": {"source": "a calculated one from the Alexandria database", "space_group": "C2/m", "cell": {"a": 14.744, "b": 9.171, "c": 7.763, "beta": 90.45}, "sites": [["Ba", "4i", 0.1294, 0, 0.3004], ["Ba", "4i", 0.3768, 0, 0.6853], ["Ba", "8j", 0.1295, 0.235, 0.8392], ["Rh", "4i", 0.2675, 0, 0.9814], ["Ir", "2a", 0, 0, 0]]}}, "notes_on_the_results": {"notes": ["The crystal's relaxation moved far from the starting structure.", "The strongest bonds, judged by their lengths, form layers, and the shortest contact between those is Ba–Ba at 4.34 Å.", "The magnetic order is undecided, since no order with opposed spins was tried. DFT often gives a metal weak moments that the real one lacks, so this one's may not be real.", "The Ba–Ba contact of 4.34 Å isn't counted as a bond, but is at most 5% longer than the bonds in Ba metal, so the crystal's bonding may well be three-dimensional after all."]}, "run_times": {"relaxation_and_ground_state": ["The learned potential PET-MAD, first guess at the structure, which DFT may not use (11 atoms): 11 s on 4 vCPUs (AMD EPYC).", "Our DFT code, r²SCAN+rVV10 single point (11 atoms, 24 k-points, spin-polarised): 34 s on 4 vCPUs (AMD EPYC).", "Our DFT code, r²SCAN+rVV10 single point, 4 runs (11 atoms, 72 k-points, light settings): from 5 s to 23 s (spin-polarised) on 16 vCPUs (AMD EPYC), summing to 68 s.", "Our DFT code, r²SCAN+rVV10 relaxation, 5 runs (11 atoms): from 53 s (192 k-points, spin-polarised, 2 steps) to 2.0 min (80 k-points, spin-polarised, 8 steps) on 16 vCPUs (AMD EPYC), summing to 6.7 min.", "Our DFT code, r²SCAN+rVV10 single point with band energies (11 atoms, 192 k-points, bands at 149 k-points, spin-polarised): 92 s on 16 vCPUs (AMD EPYC).", "Our DFT code, r²SCAN+rVV10 single point with density of states (11 atoms, 48 k-points, 384-point k-mesh for the density of states, spin-polarised): 31 s on 16 vCPUs (AMD EPYC).", "Our DFT code, r²SCAN+rVV10+SOC single point with density of states (11 atoms, 48 k-points, 384-point k-mesh for the density of states): 3.0 min on 16 vCPUs (AMD EPYC).", "Together these used 3.5 vCPU-hours."]}}